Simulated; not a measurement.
{"formula": "CsPbAsCl6", "space_group": "P312", "property": "effective masses", "method": {"name": "r²SCAN+rVV10 without spin–orbit coupling or phonons, as the bare bands' conductivity masses, averaged over each edge's carriers at 300 K", "program": "The DFT code and BoltzTraP2 26.3.1"}, "notes": ["A carrier's mass is the harmonic mean over directions.", "The distance to the next band is the least at one k-point, among the states within 0.1 eV of the edge.", "A density-of-states mass gives the effective density of states at 300 K, and can lie under the conductivity mass where a band isn't parabolic.", "Spin–orbit coupling on its heavy atoms can change the masses markedly.", "The remaining notes are on the crystal's structure and ground state.", "Without spin–orbit coupling, the gap in r²SCAN+rVV10 of a halide of Tl or Pb is typically about 10% too narrow.", "With spin–orbit coupling a gap in r²SCAN+rVV10 is usually too narrow, so it needn't be nearer the real one than the gap without."], "caution": "Some of these results are doubtful; see the notes after them.", "structure": {"cell": {"a": 7.052, "c": 7.421}, "sites": [["Cs", "1a", 0, 0, 0], ["Pb", "1d", "1/3", "2/3", 0.5], ["As", "1f", "2/3", "1/3", 0.5], ["Cl", "6l", 0.3885, 0.0404, 0.7017]], "relaxed_in": "r²SCAN+rVV10", "starting_structure": "a calculated one from the Alexandria database"}, "values": {"electron_mass_mₑ": 1.1, "electron_masses_by_direction_mₑ": {"in the ab plane": 0.95, "along c": 1.8}, "electron_density_of_states_mass_mₑ": 1.0, "effective_density_of_conduction_states_at_300_K_per_cm3": 2.6e+19, "conduction_bottom_at": "A", "distance_to_the_next_conduction_band_eV": 0.4, "hole_mass_mₑ": 11, "hole_masses_by_direction_mₑ": {"in the ab plane": 14, "along c": 7.2}, "hole_density_of_states_mass_mₑ": 7.6, "effective_density_of_valence_states_at_300_K_per_cm3": 5.3e+20, "valence_top_at": "A", "distance_to_the_next_valence_band_eV": 0.13}, "ground_state": {"method": "r²SCAN+rVV10", "program": "dft", "energy_above_hull_meV_per_atom": 119, "magnetic_order": "none"}, "notes_on_the_results": {"on_the_method": {"known_error": "We have no test on bands as narrow as its holes', whose masses depend strongly on the functional, and whose real carriers often hop as small polarons."}}, "run_times": {"this_property": ["r²SCAN+rVV10 single point with band energies, 2 runs (9 atoms, 48 k-points): 15 s (bands at 22 k-points) and 25 s (bands at 33 k-points) on 4 vCPUs (Intel Xeon).", "r²SCAN+rVV10 single point with band energies, 3 runs (9 atoms, 48 k-points): from 5 s (bands at 92 k-points) to 52 s (bands at 320 k-points) on 16 vCPUs, summing to 71 s.", "BoltzTraP2, band interpolation and Boltzmann transport (9 atoms, 4 bands, 119 irreducible k-points): 3 s on 4 vCPUs (AMD EPYC).", "Together these used 22 vCPU-minutes."]}}